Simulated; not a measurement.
{"formula": "Zr3O", "space_group": "P6_322", "property": "electric field gradients and quadrupole couplings", "method": {"name": "r²SCAN", "program": "dft", "known_error": "In our tests on 74 crystals, 83 quadrupole couplings of various elements lay typically 10% from the measured ones, and within 25% four times in five, though small ones can be far off."}, "notes": ["The gradients are for atoms at rest. Vzz is the tensor's principal value of largest size. A coupling is the size of eQVzz/h, for the isotope's tabulated quadrupole moment Q (Stone, IAEA, INDC(NDS)-0833, 2021).", "The remaining notes are on the crystal's structure and ground state.", "A real form can lie above another if it is made at high pressure or temperature. DFT can also misrank two forms, as r²SCAN puts rutile above anatase, and hcp Co above bcc."], "caution": "Some of these results are doubtful; see the notes after them.", "values": {"sites": {"Zr": {"Vzz_1e21_V_per_m2": 3.13, "asymmetry": 0.82, "isotope": "91Zr", "quadrupole_coupling_size_MHz": 13.3, "highest_NQR_line_MHz": 3.63}, "O": {"Vzz_1e21_V_per_m2": -0.55, "asymmetry": 0.0, "Vzz_axis": "along c", "isotope": "17O", "quadrupole_coupling_size_MHz": 0.339, "highest_NQR_line_MHz": 0.102}}}, "structure": {"cell": {"a": 5.651, "c": 5.197}, "sites": [["Zr", "6g", 0.3399, 0, 0], ["O", "2c", "1/3", "2/3", 0.25]], "relaxed_in": "r²SCAN", "starting_structure": "a calculated one from the Materials Project"}, "ground_state": {"method": "r²SCAN", "program": "dft", "energy_above_hull_meV_per_atom": 7, "magnetic_order": "none"}, "notes_on_the_results": {"notes": ["By Löwdin's projections, O's p orbital along the axis of Vzz holds 1.65 electrons, and the two across it 1.64 each on average. These counts move charge from anions to cations, so they compare only between sites with like neighbours, and to about 0.03 electron. So small an imbalance says little about the gradient.", "At Zr, a coarser mesh of k-points may change the gradient by up to a quarter, or by 0.04 × 10²¹ V/m² where it is small.", "Where the asymmetry is near 1, Vzz's sign and axis say little.", "The remaining notes are on the crystal's structure and ground state.", "The crystal lies 7 meV per atom above another structure of this formula, a measured one (COD 1535864) in space group R-3c."]}, "run_times": {"this_property": ["r²SCAN single point with electric field gradients (8 atoms, 3,600 k-points): 10 s on 16 vCPUs (AMD EPYC).", "r²SCAN single point with electric field gradients (8 atoms, 1,452 k-points): 10 s on 4 vCPUs (AMD EPYC).", "r²SCAN single point (8 atoms, 810 k-points): 24 s on 4 vCPUs (AMD EPYC).", "Together these used 4.9 vCPU-minutes."]}}